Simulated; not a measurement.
{"formula": "Y2Zr8O19", "space_group": "P-4m2", "property": "Seebeck coefficient against doping and temperature", "of": {"carriers": "electrons"}, "method": {"name": "Boltzmann equation at a constant relaxation time, on HSE06's bands with spin–orbit coupling, as our own script fitted them to its levels and r²SCAN's", "program": "The DFT code and BoltzTraP2 26.3.1", "known_error": "In our only tests with gaps over 1 eV in r²SCAN, on three oxides and TiCoSb, whose gaps reach 2.2 eV, it fell short of all 14 measured coefficients, typically by a third. Our checks add no k-points between the lines that a note describes, so a value can occasionally be off by several times what they show, above all where many bands cross near an edge, as in a supercell."}, "notes": ["Each mass is that of one parabolic band with as many electrons and the same conductivity or Seebeck coefficient.", "While one sign of carrier conducts, the coefficient depends on how the relaxation time changes with energy, and not on its length. The second set of values has scattering in proportion to the density of states, which in doped crystals missed measurements by more, nearly always falling short, and sometimes had the wrong sign.", "The highest power factor is sought among the dopings of 10¹⁷ to 10²¹ per cm³ that give the coefficient the carriers' own sign, and leave the Fermi level within 0.5 eV of the gap.", "Doping only moves the Fermi level in the static crystal's bands, which is crude at 10²¹ per cm³. Phonon drag and polarons are left out, and whether the crystal can be so doped or so heated isn't calculated.", "The remaining notes are on the crystal's structure and ground state.", "The gap in r²SCAN is typically 20 to 30% too narrow, by our tests."], "caution": "Some of these results are doubtful; see the notes after them.", "structure": {"cell": {"a": 3.623, "c": 26.03}, "sites": [["Y", "2g", 0, 0.5, 0.4415], ["Zr", "2g", 0, 0.5, 0.0488], ["Zr", "2g", 0, 0.5, 0.2454], ["Zr", "2g", 0, 0.5, 0.6555], ["Zr", "2g", 0, 0.5, 0.8532], ["O", "1a", 0, 0, 0], ["O", "1b", 0.5, 0.5, 0], ["O", "1c", 0.5, 0.5, 0.5], ["O", "2e", 0, 0, 0.1017], ["O", "2e", 0, 0, 0.2028], ["O", "2e", 0, 0, 0.3031], ["O", "2e", 0, 0, 0.4022], ["O", "2f", 0.5, 0.5, 0.0942], ["O", "2f", 0.5, 0.5, 0.1898], ["O", "2f", 0.5, 0.5, 0.287], ["O", "2f", 0.5, 0.5, 0.3855]], "relaxed_in": "r²SCAN", "starting_structure": "a calculated one from the Alexandria database"}, "values": {"net_doping_per_cm3": [1e+18, 1e+19, 1e+20, 1e+21], "seebeck_coefficient_microvolt_per_K": {"300 K": [-442, -244, -67, null], "600 K": [-510, -313, -130, null], "900 K": [-559, -361, -174, null]}, "seebeck_coefficient_with_scattering_by_density_of_states_microvolt_per_K": {"300 K": [-438, -240, -51, null], "600 K": [-489, -290, -92, null], "900 K": [-523, -324, -130, null]}, "seebeck_coefficient_by_axis_microvolt_per_K": {"a": {"300 K": [-442, -244, -67, null], "600 K": [-510, -313, -130, null], "900 K": [-559, -361, -174, null]}, "c": {"300 K": [null, null, null, null], "600 K": [null, null, null, null], "900 K": [null, null, null, null]}}, "conductivity_over_relaxation_time_1e18_per_ohm_m_s": {"300 K": [0.033, 0.33, 3.2, null], "600 K": [0.032, 0.32, 3.1, null], "900 K": [0.031, 0.31, 3.0, null]}, "conductivity_over_relaxation_time_by_axis_1e18_per_ohm_m_s": {"a": {"300 K": [0.05, 0.5, 4.7, null], "600 K": [0.048, 0.48, 4.6, null], "900 K": [0.046, 0.46, 4.5, null]}, "c": {"300 K": [null, null, null, null], "600 K": [null, null, null, null], "900 K": [null, null, null, null]}}, "fermi_level_above_the_conduction_band_bottom_eV": {"300 K": [-0.08, -0.02, 0.11, null], "600 K": [-0.2, -0.08, 0.09, null], "900 K": [-0.34, -0.15, 0.06, null]}, "conductivity_mass_in_electron_masses": {"300 K": [0.85, 0.85, 0.89, null], "600 K": [0.88, 0.88, 0.91, null], "900 K": [0.91, 0.92, 0.94, null]}, "seebeck_mass_in_electron_masses": {"300 K": [0.67, 0.65, 0.49, null], "600 K": [0.57, 0.56, 0.54, null], "900 K": [0.55, 0.55, 0.55, null]}, "highest_power_factor_over_relaxation_time_1e10_W_per_m_K2_s": {"300 K": 2.3, "600 K": 5.2, "900 K": 9.4}, "doping_at_that_power_factor_per_cm3": {"300 K": 2e+19, "600 K": 9e+19, "900 K": 2e+20}, "seebeck_coefficient_at_that_power_factor_microvolt_per_K": {"300 K": -169, "600 K": -140, "900 K": -137}, "gap_of_these_bands_eV": 3.68}, "ground_state": {"method": "r²SCAN", "program": "dft", "energy_above_hull_meV_per_atom": 103, "magnetic_order": "none"}, "notes_on_the_results": {"notes": ["The bands are r²SCAN's, corrected by a fit to HSE06's own levels at 36 k-points. Near the edges the fit misses a point that is left out of it by about 1 meV, on average.", "The bands have a gap of 3.68 eV, against a gap of 2.71 eV in r²SCAN with spin–orbit coupling.", "The sums count the calculated bands' states within 1.2 eV of the band edges, with BoltzTraP2's limit on the Fermi function's argument (fd._FD_XMAX) set to 60. For the second set, our script finds the mean squared velocity at each energy in bins of 0.005 meV, on up to eight randomly shifted k-meshes.", "BoltzTraP2 interpolated the bands from 405 k-points that symmetry leaves distinct, and misses further points near the edges by about 1 meV. The crystal's lattice planes lie up to 26.0 Å apart, so each k-point near a band edge was put on a line of 16 across the zone, at right angles to those planes. As a check, the sums were repeated with lines of half as many, and with a Fourier series that is smoother from one line to the next, each time with other random shifts. That changes the given tables of Seebeck coefficients and conductivities by 5% or less, with a coefficient's size taken as at least 86 μV/K and at most 500. Any that it changes by over 5%, or doesn't give, is null, as is an axis's coefficient wherever its conductivity is. So is any mass or power factor that rests on one, or itself changes by over 10%, or whose best doping isn't settled. The values along an axis are null wherever it conducts under 2% as well as the best, since the fit's errors of a few meV can exceed the bands' own dispersion along it.", "A Seebeck coefficient is also null where the Fermi level would lie over 0.5 eV beyond the gap, which wasn't calculated.", "The values without an axis are for grains of all orientations side by side. It can conduct under 5% as well along c as it does at best, so the coefficient there is of little use."]}, "run_times": {"this_property": ["r²SCAN+SOC single point with band energies, 5 runs (29 atoms, 49 k-points): from 28 s (bands at 13 k-points) to 80 s (bands at 57 k-points) on 16 vCPUs, summing to 4.1 min.", "Gaussian-process model of a hybrid's correction to the bands, 3 runs: 1 to 2 s each on 4 vCPUs (AMD EPYC), summing to 4 s.", "HSE06+SOC single point with band energies, 5 runs (29 atoms, 25 k-points, bands at 6 k-points, light settings): 2.4 to 6.3 min each on 16 vCPUs, summing to 17 min.", "r²SCAN+SOC single point with band energies, 6 runs (29 atoms, 49 k-points): from 76 s (bands at 57 k-points) to 1.9 min (bands at 58 k-points) on 16 vCPUs (Intel Xeon), summing to 9.9 min.", "BoltzTraP2, band interpolation and Boltzmann transport, 3 runs (29 atoms, 36 bands): from 67 s (225 irreducible k-points) to 3.2 min (405 irreducible k-points) on 4 vCPUs (AMD EPYC), summing to 6.6 min.", "Together these used 8.6 vCPU-hours."]}}